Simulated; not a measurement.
{"reaction": "CoCp(C2Me2)(CO) → CoCp(CO) + butyne", "what": "Loss of C2Me2 from (2-butyne)(carbonyl)(cyclopentadienyl)cobalt as a neutral molecule, in the gas", "ligands": {"Cp": "cyclopentadienyl", "C2Me2": "2-butyne", "CO": "carbonyl"}, "about": "Each species is calculated as one uncharged molecule in vacuum, in its lowest form found, whatever its form in a real solid, liquid or vapour. Molecules are chosen to fill series, and some have never been made.", "series": ["Loss of C2Me2 from MCp(C2Me2)(CO) as a neutral molecule, in the gas", "Loss of L from CoCp(CO)L as a neutral molecule, in the gas"], "method": {"program": "The DFT code, in Gaussian basis sets, with all electrons and scalar relativity (X2C).", "structures": "Shapes, conformers and spins were searched with the learned potential OrbMol-v2. The lowest few of each spin were then relaxed in PBE0-D3(BJ), which also gave the harmonic vibrations. That used x2c-TZVPPall on C and H, and the energies' basis on other atoms.", "energies": "Single points on those structures, each with a search for lower electronic states, in x2c-TZVPPall (quadruple zeta from K on) with added diffuse functions, and with no counterpoise correction. Open shells are unrestricted, and so is a singlet where that lowers it. Each species has the spin that is lowest in ωB97M-V, which is the main method. ωB97M(2) is a double hybrid. Its second-order term can fail badly for a partly filled d shell, above all in the first row.", "CCSD(T)": "On restricted Hartree–Fock orbitals, in x2c-TZVPPall, plus MP2's change on going to x2c-QZVPPall with added diffuse functions. Hf to Hg instead have cc-pwCVTZ-PP and cc-pwCVQZ-PP, with core potentials. The valence is correlated, with any shells just under it, and the rest is frozen. It isn't extrapolated to a complete basis.", "thermal_terms": "An ideal gas at 1 bar, of rigid rotors with PBE0-D3(BJ)'s unscaled harmonic vibrations. The entropy of modes under about 100 cm⁻¹ is damped by Grimme's formula. Only one conformer counts, so entropies and free energies of floppy molecules are rough. All the methods share these terms, and the spin–orbit shift.", "charges_and_bond_orders": "Intrinsic charges and spin populations come from the DFT code's own form of intrinsic atomic orbitals, and bond orders are Wiberg–Mayer indices in similar orbitals.", "spin_orbit_coupling": "Only degenerate radicals' first-order lowering is counted, from their PBE0 orbitals, or for a free atom from the DFT code's built-in PBE atom."}, "check_against_measurements": "On 25 measured binding enthalpies of neutral ligands (mostly CO on transition metals, and amines and ethers on group 13), ωB97M-V is off by a mean of 13 kJ/mol (12%), and misses the marks that were set beforehand. Its changes between like molecules are 52% off, and 23 of the 27 clear ones have the right sign. The other methods' mean errors are PBE0-D3(BJ) 14% (a miss), r²SCAN-D4 17% (a miss), ωB97M(2) 27% (a miss), CCSD(T) 9.9% on 18. CCSD(T)'s leaves out 2 cases with a free Cu atom or opposed spins, withheld by a rule made after this check showed that such values can be far off.", "check_of_the_search": "Of 139 random reactions that were searched again, with 2.5 times the effort and other random starts, 0 of 263 species and 2 of 32 saddles came out over 4 kJ/mol lower. The largest fall in a barrier was 41 kJ/mol (13%). The reaction enthalpies moved by a mean of 0.1 kJ/mol (0.04%). That leaves out 1 whose repeat hadn't ended.", "doubts": ["Some of these results are doubtful; see the notes after them."], "products_less_reactants": {"enthalpy_at_298_K_kJ_per_mol": {"ωB97M-V": 72.4, "PBE0-D3(BJ)": 79.6, "r²SCAN-D4": 126.9, "ωB97M(2)": 238.3, "CCSD(T)": 135.9}, "agreement": "The 5 values agree on its sign. They span 166 kJ/mol, or 229% of ωB97M-V's.", "its_parts_kJ_per_mol": {"ωB97M-V electronic energy": 79.4, "spin–orbit shift": 0.0, "PBE0-D3(BJ) zero-point energy": -9.3, "heating to 298 K": 2.3}, "PBE0-D3(BJ)_entropy_at_298_K_J_per_mol_K": 188, "ωB97M-V_Gibbs_energy_at_1_bar_kJ_per_mol": {"298 K": 16, "500 K": -22, "700 K": -60}, "D3(BJ)_dispersion's_part_of_PBE0's_value_kJ_per_mol": 21.3}, "the_broken_bond_in_PBE0-D3(BJ)": {"ligand": "C2Me2", "binds": "by 2 of its 2 possible donor atoms", "distances_Å": {"Co–C": [1.974, 1.975]}, "sum_of_those_bonds'_orders": 0.93, "ligand's_intrinsic_charge_e": -0.19, "ligand's_Bader_charge_e": -0.14, "electronic_energy_to_part_the_unrelaxed_fragments_kJ_per_mol": 166, "their_relaxation_afterwards_kJ_per_mol": {"the rest": -21, "the ligand": -59}}, "ceilings_on_the_rate": {"method": "A rough ceiling, as no path was searched: the equilibrium constant, times the rate at which the two products would rejoin if every collision of hard spheres 5 Å across did so, and at most kT/h. A barrier to rejoining, a change of spin or the need to line up makes the real rate lower, perhaps by powers of ten. It's the forward rate alone, in the high-pressure limit, so a small molecule at a reactor's pressure can be far slower, and a surface far faster. The rates aren't checked against measurements, and an error of 10 kJ/mol changes one 8-fold at 300 °C. The methods share their entropies, whose error can be tenfold too, and isn't in the spread.", "200 °C": {"log10_of_the_rate_per_s": {"ωB97M-V": 11.7, "PBE0-D3(BJ)": 10.9, "r²SCAN-D4": 5.6, "ωB97M(2)": -6.6, "CCSD(T)": 4.7}, "spread_across_methods_in_powers_of_ten": 18.3, "in_ωB97M-V": {"set_by": "the products' parting", "ΔH_kJ_per_mol": 71, "log10_of_the_prefactor_of_exp(−ΔH/RT)_per_s": 19.5}}, "300 °C": {"log10_of_the_rate_per_s": {"ωB97M-V": 13.0, "PBE0-D3(BJ)": 12.4, "r²SCAN-D4": 8.1, "ωB97M(2)": -2.1, "CCSD(T)": 7.2}, "spread_across_methods_in_powers_of_ten": 15.1, "in_ωB97M-V": {"set_by": "the products' parting", "ΔH_kJ_per_mol": 70, "log10_of_the_prefactor_of_exp(−ΔH/RT)_per_s": 19.4}}, "400 °C": {"log10_of_the_rate_per_s": {"ωB97M-V": 13.1, "PBE0-D3(BJ)": 13.1, "r²SCAN-D4": 9.7, "ωB97M(2)": 1.1, "CCSD(T)": 9.0}, "spread_across_methods_in_powers_of_ten": 12.1, "at the cap that kT/h sets": ["ωB97M-V", "PBE0-D3(BJ)"]}}, "species": [{"species": "CoCp(C2Me2)(CO)", "name": "(2-butyne)(carbonyl)(cyclopentadienyl)cobalt", "formula": "C10H11CoO", "spin": "singlet", "spins_tried": ["singlet", "triplet"], "starts_relaxed": {"by the learned potential": 66, "by DFT, until clearly higher": 4}, "in_PBE0-D3(BJ)": {"bonds_to_the_centre": [{"ligand": "Cp", "count": 1, "binds": "by 5 of its 5 possible donor atoms", "distances_Å": {"Co–C": [2.038, 2.087, 2.087, 2.101, 2.102]}, "sum_of_those_bonds'_orders": 1.08, "ligand's_intrinsic_charge_e": -0.44}, {"ligand": "C2Me2", "count": 1, "binds": "by 2 of its 2 possible donor atoms", "distances_Å": {"Co–C": [1.974, 1.975]}, "sum_of_those_bonds'_orders": 0.93, "ligand's_intrinsic_charge_e": -0.19}, {"ligand": "CO", "count": 1, "distances_Å": {"Co–C": 1.717}, "bond_order": 0.99, "relaxed_force_constant_N_per_m": 333, "ligand's_intrinsic_charge_e": -0.13}], "angles_degrees": {"C–Co–C2Me2": [91], "C–Co–Cp": [135], "C2Me2–Co–Cp": [134]}, "centre's_charge_e": {"intrinsic": 0.76, "Bader": 0.64}, "dipole_moment_D": 1.68, "highest_filled_level_eV": -5.77, "orbital_gap_eV": 5.29, "zero_point_energy_kJ_per_mol": 472.2, "entropy_at_298_K_J_per_mol_K": 465, "strongest_harmonic_infrared_bands_[cm⁻¹,km/mol]": [[824, 75], [1039, 85], [2071, 101], [2091, 814], [3034, 85]], "atoms_Å": "Co 0.000 0.000 0.000; C 1.400 1.306 0.832; C 0.559 0.819 1.854; C -0.781 1.187 1.549; C -0.781 1.907 0.336; C 0.566 1.954 -0.124; H 2.470 1.192 0.769; H 0.868 0.237 2.708; H -1.649 0.929 2.135; H -1.639 2.323 -0.165; H 0.902 2.417 -1.039; C -2.606 -1.770 0.152; C -1.164 -1.567 0.302; C 0.017 -1.891 0.570; C 1.097 -2.786 0.990; H -2.894 -2.782 0.450; H -3.169 -1.058 0.760; H -2.912 -1.617 -0.886; H 1.637 -2.376 1.846; H 0.707 -3.769 1.266; H 1.825 -2.918 0.186; C 0.248 -0.453 -1.638; O 0.403 -0.786 -2.722"}}, {"species": "CoCp(CO)", "name": "carbonyl(cyclopentadienyl)cobalt", "formula": "C6H5CoO", "spin": "triplet", "⟨S²⟩_in_ωB97M-V": 2.032, "spins_tried": ["singlet", "triplet"], "electronic_energies_of_other_low_spins_over_this_one_kJ_per_mol": {"broken-symmetry singlet (a mixture of spins, with ⟨S²⟩ = 0.99 in ωB97M-V)": {"ωB97M-V": 54.7, "PBE0-D3(BJ)": 51.3, "r²SCAN-D4": 46.6, "ωB97M(2)": 26.5}}, "starts_relaxed": {"by the learned potential": 46, "by DFT, until clearly higher": 2}, "in_PBE0-D3(BJ)": {"bonds_to_the_centre": [{"ligand": "Cp", "count": 1, "binds": "by 5 of its 5 possible donor atoms", "distances_Å": {"Co–C": [2.099, 2.143, 2.143, 2.21, 2.21]}, "sum_of_those_bonds'_orders": 0.86, "ligand's_intrinsic_charge_e": -0.66}, {"ligand": "CO", "count": 1, "distances_Å": {"Co–C": 1.77}, "bond_order": 0.97, "relaxed_force_constant_N_per_m": 302, "ligand's_intrinsic_charge_e": -0.18}], "angles_degrees": {"C–Co–Cp": [139]}, "centre's_charge_e": {"intrinsic": 0.84, "Bader": 0.7}, "centre's_intrinsic_spin_population": 1.93, "dipole_moment_D": 1.11, "highest_filled_level_eV": -6.14, "orbital_gap_eV": 4.41, "zero_point_energy_kJ_per_mol": 241.5, "entropy_at_298_K_J_per_mol_K": 366, "strongest_harmonic_infrared_bands_[cm⁻¹,km/mol]": [[529, 24], [806, 78], [815, 26], [1028, 41], [2118, 1135]], "atoms_Å": "Co 0.000 0.000 0.000; C -2.056 0.420 0.051; C -1.774 -0.519 1.085; C -1.314 -1.710 0.483; C -1.310 -1.521 -0.924; C -1.768 -0.213 -1.192; H -2.470 1.408 0.183; H -1.896 -0.351 2.144; H -1.008 -2.604 1.003; H -1.001 -2.246 -1.661; H -1.885 0.229 -2.170; C 1.683 -0.542 -0.069; O 2.734 -0.984 -0.126"}}, {"species": "butyne", "name": "2-butyne", "formula": "C4H6", "smiles": "CC#CC", "spin": "singlet"}], "notes_on_the_results": {"doubts": ["ωB97M-V's reaction energy is 64 kJ/mol below CCSD(T)'s 143 (both electronic), so the main value is unsure.", "The reaction energy by ωB97M(2) lies 111 kJ/mol outside the range of ωB97M-V, PBE0-D3(BJ) and r²SCAN-D4. Either side may be wrong, as where one determinant describes a species badly.", "CCSD(T) is unsure for CoCp(CO), whose T1 diagnostic is 0.040."]}, "run_times": ["search over shapes, conformers and spins, with the learned potential OrbMol-v2, 3 runs (10 to 23 atoms): 20 to 372 s each on 4 vCPUs (AMD EPYC).", "PBE0-D3(BJ) relaxations and vibrations, in the DFT code, 2 runs (13 to 23 atoms): 352 to 2,440 s each on 8 vCPUs (AMD EPYC).", "single points in four functionals, with PBE0's charges and bond orders, in the DFT code, 3 runs (13 to 23 atoms): 175 to 1,156 s each on 8 vCPUs (AMD EPYC).", "PBE0-D3(BJ) relaxations and vibrations, in the DFT code (10 atoms): 13 s on 4 vCPUs (AMD EPYC).", "single points in four functionals, with PBE0's charges and bond orders, in the DFT code (10 atoms): 22 s on 4 vCPUs (AMD EPYC).", "CCSD(T) in a triple-zeta basis, and MP2 in a quadruple-zeta one, in the DFT code (23 atoms): 51 s on one H100.", "CCSD(T) in a triple-zeta basis, and MP2 in a quadruple-zeta one, in the DFT code, in which at least one calculation stopped for want of memory (13 atoms): 316 s on 16 vCPUs (AMD EPYC).", "CCSD(T) in a triple-zeta basis, and MP2 in a quadruple-zeta one, in the DFT code (13 atoms): 749 s on 32 vCPUs (AMD EPYC).", "CCSD(T) in a triple-zeta basis, and MP2 in a quadruple-zeta one, in the DFT code (10 atoms): 13 s on 8 vCPUs (AMD EPYC).", "PBE0-D3(BJ) single points of the two unrelaxed fragments, in the DFT code (13 atoms): 20 s on 8 vCPUs (AMD EPYC)."]}